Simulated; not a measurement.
{"formula": "Nb2Co6B", "space_group": "Fm-3m", "property": "optical response and colour of a metal", "method": {"name": "r²SCAN", "program": "dft", "known_error": "In our tests on 21 metals, its reflectance near 633 nm missed the measured one by 4 percentage points in the median, but by 19 to 28 in copper, TiN and AuAl₂, and in an earlier test by 38 in VN."}, "notes": ["The spectrum is that of independent particles, without local fields or spin–orbit coupling. The free electrons' damping isn't calculated, but taken as 0.1 eV. The transitions between bands are smeared by 0.1 eV, and their lifetimes, which would smooth peaks and dips, are left out.", "A reflectance is a flat surface's at normal incidence, and the colour is that of its mirror reflection in daylight. They and ε are means over polarisations. The film is free-standing and has that mean ε, and the sunlight is AM1.5G. The sphere is far smaller than the wavelength, and a value for a range is a mean over photon energy.", "These are the figures of the magnetic order that is given, and can change much with that order. The plasma energy and colour can be far off if the moments are false. Its magnetic order, with its orbitals, has less symmetry than the structure, and so adds to any difference between polarisations. Domains, or warmth, would average that part out.", "The lowest plasmon is taken as the first energy at which ε₁ rises through zero with an ε₂ under 2, or under 5 if that zero is sharp. The strongest peak of energy loss can lie far higher. Over 8 eV ε₁ often grazes zero, so the plasmon can be many eV wide, and another zero could have counted. Its energy hasn't been tested against measurement.", "The remaining notes are on the crystal's structure and ground state.", "r²SCAN puts the magnetic metals Cr, Fe and Co too low in energy beside many of their compounds, so one that has been made can seem unstable, most of all where that element is among its competing phases.", "r²SCAN can give a metal moments that are too large, or that the real one lacks, and can choose the wrong order."], "caution": "The crystal's structure or ground state is in some doubt; see the notes after the results.", "values": {"unscreened_plasma_energy_of_free_electrons_eV": 2.42, "lowest_plasmon_eV": 12.22, "interband_onset_eV": null, "reflectance_percent": {"450 nm": 66, "550 nm": 63, "633 nm": 62, "650 nm": 61}, "permittivity_at_633_nm": {"ε1": 13, "ε2": 42}, "interband_ε2": {"0.5 eV": 54, "0.75 eV": 38, "1 eV": 36, "1.25 eV": 32, "1.5 eV": 41, "2 eV": 42, "3 eV": 22, "5 eV": 11}, "colour_CIELAB": {"L*": 84, "a*": -1, "b*": -3, "C*": 3}, "sunlight_absorbed_by_an_opaque_piece_percent": 39, "daylight_through_a_10_nm_film_percent": 9, "width_of_hyperbolic_range_eV": null, "absorption_of_a_small_sphere_in_water_um2_per_um3": {"400 to 700 nm": 7.6, "700 to 1350 nm": 2.4}, "mean_interband_ε2_from_800_to_2500_nm": 38}, "structure": {"cell": {"a": 7.386}, "sites": [["Nb", "8c", 0.25, 0.25, 0.25], ["Co", "24e", 0.2602, 0, 0], ["B", "4a", 0, 0, 0]], "relaxed_in": "r²SCAN", "starting_structure": "a calculated one from the Open Quantum Materials Database"}, "ground_state": {"method": "r²SCAN", "program": "dft", "energy_above_hull_meV_per_atom": 113, "magnetic_order": "antiferromagnetic", "kind_of_order_is_decided_in_this_method": false}, "notes_on_the_results": {"notes": ["The free electrons' plasma energy is 2.42 eV (2.5 at 55° from c, 2.4 at 38° from c and 2.4 at 38° from b). The mean ε₁ first rises through zero at 0.28 eV, but with an ε₂ of 75 that is too damped to count as a plasmon. The lowest zero that is sharp, or has little loss, is the plasmon at 12.22 eV.", "Up to 8 eV, the mean ε₂ of the transitions between bands has a local peak of 46 at 1.6 eV. It is already over 1 at 0.3 eV, the lowest energy that is looked at, so no onset is given. A clear window, in which it stays under 1 just above the plasmon, is looked for only where the plasmon lies under 5 eV.", "The absorption of a small sphere of it in water has no strong, clear peak between 0.5 and 5 eV, but rises to 48 μm² per μm³ by 5 eV. The sphere's plasmon needs ε₁ near −3.5 and a small ε₂.", "The order of its spins splits polarisations that the structure makes alike, so its contrast between polarisations and any hyperbolic range may owe something to that order, and aren't given as values.", "The remaining notes are on the crystal's structure and ground state.", "The magnetic order is undecided, since the lowest states are too close to rank with confidence.", "In its magnetic order, a distortion strains the crystal by up to 1.1% and shifts atoms by up to 0.01 Å, which is averaged out in the structure that is given."]}, "run_times": {"this_property": ["r²SCAN single point with independent-particle optics (9 atoms, 1,024 k-points, 140 bands, k·p interpolation between the k-points, spin-polarised): 2.1 min on 16 vCPUs (AMD EPYC)."]}}